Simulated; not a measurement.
{"formula": "Sc9In2Ga", "space_group": "P4/mmm", "property": "relaxed structure and formation energy", "method": {"name": "r²SCAN", "program": "dft", "known_error": "On alloys and other crystals with few anions or none in our tests, it missed measured formation enthalpies by 0.05 eV per atom and volumes by 1.5% on average. Its competing phases and elements may have used any of our builds. Put on one zero, their energies agreed within 0.13 meV per atom in nine of ten, but about one magnetic run in fifty ended in another state."}, "notes": ["A learned potential took the relaxation's first steps, and DFT finished it. No distortion of lower symmetry was looked for, except any that an order of spins or orbitals brings, so the crystal may be unstable against one.", "The hull is built from a list of measured and predicted phases of these elements, in the same method. Most of those were relaxed by a learned potential and then loosely by DFT, which in a few left the potential's cell as it was.", "In our tests the cohesive energies of 22 transition metals missed by 0.4 eV per atom on average, and a compound carries its elements' errors in proportion.", "The states at the Fermi level are averaged over about 0.1 eV.", "A label such as Sc1 counts that element's sites, in the structure's order.", "The formation energy is relative to hcp Sc (ferromagnetic in r²SCAN, unlike the real metal; the moments lower that metal by about 40 meV per Sc atom), tetragonal In and α-Ga.", "Our list of phases has no other structure of this formula, so none was compared.", "r²SCAN can give a metal moments that are too large, or that the real one lacks, and can choose the wrong order."], "structure": {"cell": {"a": 4.482, "c": 13.439}, "sites": [["Sc", "1a", 0, 0, 0], ["Sc", "2e", 0, 0.5, 0.5], ["Sc", "2g", 0, 0, 0.3304], ["Sc", "4i", 0, 0.5, 0.1602], ["In", "2h", 0.5, 0.5, 0.3308], ["Ga", "1c", 0.5, 0.5, 0]], "relaxed_in": "r²SCAN", "before_relaxation": {"source": "a calculated one from the Alexandria database", "space_group": "P4/mmm", "cell": {"a": 4.482, "c": 13.42}, "sites": [["Sc", "1a", 0, 0, 0], ["Sc", "2e", 0, 0.5, 0.5], ["Sc", "2g", 0, 0, 0.3299], ["Sc", "4i", 0, 0.5, 0.1594], ["In", "2h", 0.5, 0.5, 0.3304], ["Ga", "1c", 0.5, 0.5, 0]]}}, "values": {"formation_energy_eV_per_atom": -0.358, "energy_above_hull_meV_per_atom": 32, "cohesive_energy_eV_per_atom": 4.02, "band_gap_eV": 0.0, "states_at_fermi_level_per_eV_per_atom": 0.62, "unenhanced_sommerfeld_coefficient_mJ_per_K2_per_mol_of_atoms": 1.45, "density_g_per_cm3": 4.33, "volume_Å3_per_atom": 22.5, "magnetic_order": "ferromagnetic", "kind_of_order_is_decided_in_this_method": true, "net_moment_μB_per_formula_unit": 5.68, "dimensions_of_bonding": 3, "is_polar": false, "nearest_neighbours_Å": {"Sc–Ga": 3.11, "Sc–Sc": 3.11, "Sc–In": 3.17}, "neighbours": {"Sc1": "8 Sc at 3.11 Å and 4 Ga at 3.17 Å [cuboctahedron]", "Sc2": "8 Sc (4 at 3.17 and 4 at 3.20 Å) and 4 In at 3.19 Å [cuboctahedron]", "Sc3": "4 In at 3.17 Å and 8 Sc at 3.20 Å [cuboctahedron]", "Sc4": "8 Sc (2 at 3.11, 4 at 3.17 and 2 at 3.20 Å), 2 Ga at 3.11 Å and 2 In at 3.21 Å [cuboctahedron]", "In": "12 Sc (4 at 3.17, 4 at 3.19 and 4 at 3.21 Å) [cuboctahedron]", "Ga": "12 Sc (8 at 3.11 and 4 at 3.17 Å) [cuboctahedron]"}, "lowest_mixture_of_other_formulas": [{"formula": "Sc3In", "space_group": "P6_3/mmc", "share_of_atoms": 0.667, "formation_energy_eV_per_atom": -0.382, "structure_is_from": "the Materials Project"}, {"formula": "Sc2Ga", "space_group": "P6_3/mmc", "share_of_atoms": 0.25, "formation_energy_eV_per_atom": -0.543, "structure_is_by_analogy": true}, {"formula": "Sc", "share_of_atoms": 0.083}], "energy_above_that_mixture_meV_per_atom": 32}, "run_times": {"relaxation_and_ground_state": ["The learned potential PET-MAD, first guess at the structure, which DFT may not use (12 atoms): 13 s on 4 vCPUs (AMD EPYC).", "r²SCAN single point, 13 runs (12 atoms): from 12 s (32 k-points, spin-polarised) to 46 s (144 k-points, spin-polarised, light settings) on 4 vCPUs (AMD EPYC), summing to 5.7 min.", "r²SCAN single point, 13 runs (spin-polarised): from 14 s (12 atoms, 324 k-points) to 76 s (24 atoms, 72 k-points, light settings) on 16 vCPUs (AMD EPYC), summing to 8.8 min.", "r²SCAN relaxation, 3 runs (spin-polarised): from 17 s (12 atoms, 144 k-points, 4 steps) to 66 s (24 atoms, 72 k-points, 6 steps) on 16 vCPUs (AMD EPYC), summing to 1.8 min.", "r²SCAN single point with band energies (12 atoms, 384 k-points, bands at 103 k-points, spin-polarised): 28 s on 16 vCPUs (AMD EPYC).", "Together these used 3.3 vCPU-hours."]}}